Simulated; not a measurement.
{"formula": "Cs2CeO3", "space_group": "Cmc2_1", "property": "refractive index and optical absorption", "method": {"name": "r²SCAN by independent particles, moved to HSE06's gap, without excitons, local fields, phonons or spin–orbit coupling", "program": "dft", "known_error": "In our tests on 54 crystals with direct gaps over 1.2 eV, it missed the refractive index measured below the gap by 3% on average, while Abbe numbers were about a quarter too high, and absorption near the edge was often only half the measured."}, "notes": ["r²SCAN misplaces the f levels of Ce, so the transitions from or to them are unreliable.", "The onsets share the error of HSE06's gap. In our three tests on gaps that end in an empty f level, HSE06 without spin–orbit coupling lay 0 to 1.1 eV above the measured optical gap.", "Coordinates of k are in the reciprocal axes of the conventional cell.", "The remaining notes are on the crystal's structure and ground state.", "The gap in r²SCAN is typically 20 to 30% too narrow, by our tests."], "caution": "Some of these results are doubtful; see the notes after them.", "structure": {"cell": {"a": 11.564, "b": 7.685, "c": 6.499}, "sites": [["Cs", "8b", 0.1652, 0.1423, 0], ["Ce", "4a", 0, 0.408, 0.471], ["O", "4a", 0, 0.1473, 0.4188], ["O", "8b", 0.1205, 0.486, 0.7294]], "relaxed_in": "r²SCAN", "starting_structure": "a calculated one from the Materials Project"}, "values": {"refractive_index_at_long_wavelengths": 1.84, "electronic_permittivity": 3.4, "refractive_index_at_589_nm": 1.89, "refractive_index_at_589_nm_by_polarisation": {"along a": 1.84, "along b": 1.9, "along c": 1.93}, "birefringence_at_long_wavelengths": 0.069, "birefringence_at_589_nm": 0.085, "abbe_number": 23, "onset_of_direct_absorption_at_1_per_μm_eV": 4.07, "onset_above_band_gap_eV": 0.08, "onset_of_direct_absorption_at_10_per_μm_eV": 4.23, "direct_absorption_at_589_nm_per_μm": 0, "efficiency_of_an_ideal_solar_cell_0.5_μm_thick_by_direct_absorption_percent": 0.0}, "ground_state": {"method": "r²SCAN", "program": "dft", "energy_above_hull_meV_per_atom": 0, "magnetic_order": "none"}, "notes_on_the_results": {"notes": ["Every transition is moved up by 1.47 eV, which makes the least direct gap 4.05 eV, as in HSE06. The band gap in HSE06 is 4.00 eV, and without phonons nothing is absorbed between the two.", "The transition across r²SCAN's least direct gap, at a point near k = (0, 0.25, 0.25), is forbidden or nearly so: its Kane energy 2|p|²/m is under 0.01 eV. No transition at that point up to 3.0 eV higher has a mean Kane energy of 1 eV.", "The polarisations' onsets lie close together: their spread, from where one reaches 1 per μm to where all do, is 0.02 eV.", "Up to 11 eV, the mean ε₂, smoothed by 0.1 eV, has peaks of 2.3 at 4.4 eV, 2.4 at 5.1 eV and 3.2 at 9.4 eV.", "Spin–orbit coupling, which is left out, narrows the least direct gap by 0.09 eV, and may move the onsets by as much.", "The remaining notes are on the crystal's structure and ground state.", "Learned potentials relaxed some other structures of this formula and put them higher, and DFT didn't calculate them, so one may still be lower."]}, "run_times": {"this_property": ["HSE06 single point with band energies (12 atoms, 36 k-points, bands at 7 k-points): 89 s on 16 vCPUs (AMD EPYC).", "r²SCAN single point with independent-particle optics (12 atoms, 72 k-points, 36-point k-mesh for the optics, 126 bands, k·p interpolation between the k-points): 69 s on 4 vCPUs (Intel Xeon).", "r²SCAN single point with independent-particle optics (12 atoms, 72 k-points, 1 k-point for the optics, 48 empty bands): 41 s on 4 vCPUs (Intel Xeon).", "Together these used 31 vCPU-minutes."]}}